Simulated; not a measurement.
{"formula": "TlAuUS3", "space_group": "Cmcm", "property": "Mössbauer parameters", "of": {"nucleus": "197Au"}, "method": {"name": "r²SCAN+rVV10", "program": "our DFT code", "known_error": "Those of linear gold(I) were 11 to 38% too small, and those of square-planar gold(III) up to 1.9 mm/s off, most of all where the measured one is near zero. These runs use our DFT code's usual PAW data, as the ground state did."}, "notes": ["The hyperfine field rests on the calculated magnetic order, leaves out its orbital and dipolar parts, which can be as large, and isn't given as a value. It has hardly been tested at this nucleus, and may be several times off.", "Spin–orbit coupling is left out, which can move the gradients at and beside Tl, Au and U. In our tests it moved some heavy elements' by next to nothing, and Bi's in Bi₂Se₃ by over half.", "The gradients are those of the magnetic state, whose order, uneven filling of the orbitals or slight distortion can give a site a gradient or an asymmetry that the structure's symmetry forbids.", "The remaining notes are on the crystal's structure and ground state.", "A partly filled 5f shell has several states in r²SCAN, and a calculation can end in one that is up to 0.1 eV per atom above the lowest, with another gap and another ranking of the magnetic orders.", "The ground state's moments on uranium are the spins alone, without the orbital moments that spin–orbit coupling brings. The real moments on uranium, and their order, may be quite different, or they may vanish.", "r²SCAN puts the filled 5f levels of uranium too high and the empty ones too low, so the real gap may be much wider than r²SCAN's.", "With spin–orbit coupling a gap in r²SCAN+rVV10 is usually too narrow, so it needn't be nearer the real one than the gap without.", "r²SCAN+rVV10 can choose the wrong magnetic order, or give one to a crystal that really has none."], "caution": "The crystal's structure or ground state is in some doubt; see the notes after the results.", "values": {"sites": {"Au": {"isomer_shift_mm_per_s": null, "quadrupole_splitting_mm_per_s": -3.99, "Vzz_1e21_V_per_m2": -37.2, "asymmetry": 0.25, "Vzz_axis": "along c (towards a neighbouring S)", "contact_hyperfine_field_T": null}}}, "structure": {"cell": {"a": 4.127, "b": 13.951, "c": 10.338}, "sites": [["Tl", "4c", 0, 0.2747, 0.25], ["Au", "4c", 0, 0.5978, 0.25], ["U", "4a", 0, 0, 0], ["S", "4c", 0, 0.9452, 0.25], ["S", "8f", 0, 0.372, 0.5268]], "relaxed_in": "r²SCAN+rVV10", "starting_structure": "a calculated one from the Alexandria database"}, "ground_state": {"method": "r²SCAN+rVV10", "program": "our DFT code", "energy_above_hull_meV_per_atom": 19, "magnetic_order": "antiferromagnetic", "kind_of_order_is_decided_in_this_method": false}, "repeats": [{"of": "a Mössbauer calculation", "report": ["Where the record gives no value, any figure that this repeat has for it isn't a value either.", "Mössbauer parameters of ¹⁹⁷Au, by VASP in r²SCAN+rVV10, for the crystal at rest. Every atom is held where it was in our DFT code's calculation of the quadrupole splitting.", "Au: quadrupole splitting −5.08 mm/s, from Vzz = −47.5 along c (towards a neighbouring S) and η = 0.21.", "The isomer shift isn't repeated, since VASP gives no density at a nucleus.", "Vzz is in 10²¹ V/m², and the splitting is for Q = +547 mb.", "Spin–orbit coupling is left out, which can move the gradients at and beside Tl, Au and U.", "The number of sites follows from the structure, which the repeat holds, so it isn't checked.", "In our repeats of about 150 crystals, VASP's gradients of over 10²¹ V/m² at Os to Hg differed in size from those of our DFT code by a median 19%, and were the larger four times in five."]}], "notes_on_the_results": {"notes": ["The parameters are for atoms at rest. Velocities are for the γ ray of 77.3 keV. The splitting has the sign of eQVzz, for the ground level's tabulated quadrupole moment Q of +547 mb (Stone, IAEA, INDC(NDS)-0833, 2021).", "At Au the isomer shift comes out as +1.12 mm/s.", "At Au the calculation gives a contact hyperfine field of size 4.6 T.", "By Löwdin's projections in our DFT code, Au's d orbitals hold 9.61 electrons, and dxy + dx²−y² − (dxz + dyz)/2 − dz² is +0.19, with z along the axis of Vzz. These counts move charge from anions to cations, so they compare only between sites with like neighbours, and to about 0.03 electron. A positive imbalance makes Vzz more positive, but uneven p orbitals, which aren't counted, often outweigh it.", "The isomer shift is against a source in Pt, from the density at the nucleus by a straight line that is fitted to the measured shifts of 12 sites. It misses those by nearly a fifth of their range, so the shift isn't given as a value.", "The remaining notes are on the crystal's structure and ground state.", "In its magnetic order, a distortion strains the crystal by up to 0.4% and shifts atoms by up to 0.04 Å, which is averaged out in the structure that is given."]}, "run_times": {"this_property": ["Our DFT code, r²SCAN+rVV10 single point with electric field gradients (24 atoms, 144 k-points, spin-polarised): 3.3 min on 16 vCPUs (Intel Xeon).", "Our DFT code, r²SCAN+rVV10 single point (24 atoms, 144 k-points, spin-polarised): 11 min on 16 vCPUs (Intel Xeon).", "Together these used 3.7 vCPU-hours."]}}